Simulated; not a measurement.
{"material": "amorphous Si₇₄Ba₂₆ oxide", "family": "silicate glasses and oxynitrides", "design": {"base": "Si", "second": "Ba", "second_percent": 26, "third": null, "third_percent": 0, "fourth": null, "fourth_percent": 0, "nitrogen": 0}, "nominal_atomic_percent": {"Ba": 9.49, "O": 63.5, "Si": 27.01}, "method": "One cell of this glass, which learned potentials quenched from the melt and DFT then relaxed. One cell's values scatter about the glass's. Springs kept the hot anions from pairing. So fast a quench leaves more disorder than a real glass has, and the composition may really crystallise or unmix. VASP then calculated the cells in r²SCAN+rVV10 at one k-point, without spin. A cell counts as relaxed if no force is over 0.15 eV/Å. A learned potential proposes how the ions follow a strain or a field, and directions in which it slides are pinned. That can leave one cell's modulus a fifth too high. The moduli are Voigt's averages, an upper bound. Neighbours are counted within 1.32 times the cation's usual distance to its three nearest anions, and their means are over the cations. The mean bond length averages each kind of bond's median. The formation energy is from the elements' crystals and molecules, whose runs had their own cutoff and k-meshes, with no correction. The electrons' responses are plain r²SCAN's. The spectrum is of independent electrons on a finer mesh, with the empty bands raised by HSE06's shift. Tauc's line is fitted where α is 30,000 to 200,000 per cm, and no gap is given where it ends well below the cells' lowest transitions. The index is at 633 nm, from ε∞ in a finite field, with that spectrum's dispersion.", "check_against_measurements": {"summary": "Against measurements on dense films and bulk glasses of oxides and oxynitrides, this method's mean error, and its root-mean-square error in a change, were: density 1% low and 5% (45 cases); Young's modulus 18% low and 21% (29 cases); index 1% high and 3% (34 cases); dielectric constant κ 3% low and 37% (76 cases); Tauc gap 13% low and 23% (31 cases, and 1 with no value). Over amorphous materials of all sorts, they were 1% high and 2% for 50 bond lengths, and 1% high and 13% for 53 coordination numbers. No formation energy or thermal conductivity was compared.", "properties": {"density": {"bar": "met", "least_change_taken_as_resolved": "12%"}, "Young's modulus": {"bar": "missed, with an error in a change of 21% (23% among films), against a bar of 11% and 64% for predicting no change", "least_change_taken_as_resolved": "26%"}, "refractive index": {"bar": "missed, with an error in a change of 4.1% among films, against a bar of 3.5% and 19% for predicting no change", "least_change_taken_as_resolved": "7%"}, "dielectric constant κ": {"bar": "missed, with an error in a change of 37% (45% among films), against a bar of 15% and 90% for predicting no change", "least_change_taken_as_resolved": "57%"}, "Tauc gap": {"bar": "missed, with an error in a change of 23%, against a bar of 9% and 39% for predicting no change", "least_change_taken_as_resolved": "26%"}, "mean bond length": {"bar": "missed, with an error in a change of 2.7% among films, against a bar of 2% and 22% for predicting no change", "least_change_taken_as_resolved": "4%"}, "mean coordination number": {"bar": "missed, with an error in a change of 13% (15% among films), against a bar of 10% and 69% for predicting no change", "least_change_taken_as_resolved": "17%"}}}, "atoms_in_the_cell": {"Ba": 9, "O": 63, "Si": 27}, "density_g_per_cm3": 3.192, "youngs_modulus_gpa": 62.725, "mean_coordination": 4.889, "mean_bond_length_angstrom": 2.098, "formation_energy_ev_per_atom": -3.102, "bulk_modulus_gpa": 44.517, "shear_modulus_gpa": 24.789, "failures": [], "structure_from_the_learned_potential": {"cubic_cell_side_angstrom": 11.625, "positions_angstrom": {"Ba": [[4.827, 3.204, 4.977], [9.801, 3.909, 5.136], [8.871, 5.328, 0.973], [4.978, 7.92, 1.462], [5.836, 10.377, 5.922], [4.312, 3.764, 0.351], [7.988, 1.851, 10.375], [9.418, 8.152, 3.977], [9.113, 10.861, 7.668]], "O": [[0.559, 0.695, 11.55], [5.619, 1.473, 11.29], [11.52, 0.907, 5.121], [10.301, 6.009, 9.281], [8.319, 2.028, 3.593], [5.94, 5.68, 11.487], [1.199, 7.853, 11.472], [2.127, 0.576, 6.715], [10.135, 7.293, 6.48], [11.459, 9.976, 10.698], [0.636, 7.629, 5.13], [5.17, 8.546, 4.145], [10.562, 10.094, 5.729], [8.281, 5.982, 4.713], [2.048, 8.48, 3.044], [1.911, 10.504, 1.371], [5.007, 11.287, 1.643], [4.555, 9.341, 8.419], [3.315, 3.41, 2.666], [9.073, 4.002, 8.002], [6.956, 4.239, 3.212], [7.873, 6.264, 7.491], [0.88, 7.029, 7.76], [5.539, 5.936, 4.528], [10.576, 5.656, 2.89], [9.68, 11.382, 3.615], [6.845, 3.871, 6.549], [6.428, 11.195, 8.61], [9.134, 8.277, 8.649], [9.507, 3.863, 10.602], [3.191, 6.993, 5.011], [3.8, 0.156, 8.677], [11.382, 9.002, 1.619], [2.188, 4.686, 7.816], [0.603, 3.607, 2.889], [0.633, 2.709, 6.72], [2.134, 2.235, 4.635], [5.903, 1.996, 2.556], [7.951, 8.738, 6.327], [3.171, 0.821, 0.14], [1.63, 1.345, 2.225], [8.03, 6.7, 10.438], [7.93, 2.948, 1.095], [5.808, 7.21, 9.246], [3.358, 6.966, 8.484], [10.194, 0.46, 9.733], [4.849, 10.571, 10.777], [3.211, 6.258, 0.585], [7.993, 0.361, 5.644], [0.671, 5.424, 0.87], [0.023, 5.194, 6.033], [7.131, 6.832, 2.513], [1.606, 5.954, 3.272], [0.506, 10.503, 3.617], [5.14, 7.563, 6.639], [7.083, 11.337, 3.228], [4.774, 0.481, 4.307], [11.574, 3.741, 8.955], [6.753, 4.687, 9.15], [2.2, 2.275, 8.742], [10.148, 7.827, 11.189], [1.669, 5.762, 10.078], [1.132, 11.515, 9.084]], "Si": [[1.865, 7.266, 4.142], [4.717, 7.745, 8.194], [1.802, 0.445, 0.918], [1.96, 2.703, 3.053], [7.327, 2.792, 2.529], [11.586, 11.543, 10.242], [6.562, 6.034, 10.083], [7.56, 4.671, 7.69], [1.751, 6.317, 11.617], [1.067, 9.615, 2.426], [5.003, 10.754, 9.142], [10.118, 4.376, 9.249], [7.023, 5.83, 3.765], [10.975, 11.081, 4.592], [0.415, 5.192, 2.487], [4.792, 7.31, 5.05], [11.466, 8.684, 11.624], [8.28, 0.449, 4.095], [8.687, 7.61, 7.151], [4.724, 0.266, 0.131], [9.433, 7.237, 9.849], [1.988, 6.141, 8.538], [1.22, 1.545, 5.774], [0.032, 6.712, 6.388], [5.605, 0.417, 2.969], [2.323, 0.69, 8.352], [1.224, 3.405, 8.059]]}}, "structure_relaxed_by_dft": {"cubic_cell_side_angstrom": 11.602, "positions_angstrom": {"Ba": [[4.823, 3.161, 5.007], [9.773, 3.857, 5.136], [8.859, 5.331, 0.971], [4.984, 7.88, 1.47], [5.825, 10.342, 5.891], [4.369, 3.755, 0.402], [7.961, 1.849, 10.336], [9.437, 8.086, 3.96], [9.095, 10.865, 7.627]], "O": [[0.531, 0.72, 11.551], [5.608, 1.47, 11.261], [11.442, 0.918, 5.087], [10.282, 6.001, 9.263], [8.347, 1.991, 3.466], [5.943, 5.703, 11.505], [1.219, 7.851, 11.431], [2.05, 0.533, 6.698], [10.108, 7.285, 6.472], [11.412, 9.978, 10.711], [0.627, 7.614, 5.114], [5.171, 8.509, 4.135], [10.533, 10.056, 5.696], [8.262, 5.949, 4.771], [2.07, 8.469, 3.048], [1.91, 10.488, 1.356], [4.962, 11.263, 1.621], [4.571, 9.338, 8.363], [3.337, 3.431, 2.711], [9.058, 3.992, 7.998], [6.962, 4.201, 3.269], [7.852, 6.261, 7.507], [0.866, 7.022, 7.745], [5.521, 5.895, 4.526], [10.547, 5.645, 2.922], [9.656, 11.307, 3.549], [6.83, 3.849, 6.564], [6.447, 11.201, 8.577], [9.115, 8.279, 8.631], [9.494, 3.851, 10.598], [3.184, 6.983, 5.028], [3.82, 0.178, 8.6], [11.378, 8.966, 1.639], [2.186, 4.685, 7.788], [0.612, 3.599, 2.88], [0.595, 2.696, 6.703], [2.115, 2.219, 4.639], [5.867, 1.987, 2.577], [7.923, 8.727, 6.302], [3.15, 0.819, 0.091], [1.678, 1.352, 2.221], [8.019, 6.706, 10.426], [7.785, 3.019, 1.034], [5.789, 7.21, 9.251], [3.345, 6.972, 8.474], [10.191, 0.485, 9.676], [4.836, 10.552, 10.721], [3.203, 6.224, 0.602], [7.989, 0.388, 5.576], [0.641, 5.446, 0.878], [0.012, 5.177, 6.018], [7.146, 6.792, 2.54], [1.612, 5.944, 3.269], [0.537, 10.504, 3.617], [5.151, 7.512, 6.635], [7.047, 11.303, 3.179], [4.724, 0.444, 4.292], [11.558, 3.74, 8.944], [6.738, 4.689, 9.16], [2.2, 2.268, 8.685], [10.137, 7.814, 11.179], [1.661, 5.745, 10.059], [1.173, 11.474, 9.119]], "Si": [[1.87, 7.253, 4.142], [4.713, 7.736, 8.179], [1.799, 0.457, 0.908], [1.977, 2.707, 3.062], [7.286, 2.792, 2.5], [11.564, 11.535, 10.233], [6.55, 6.042, 10.088], [7.546, 4.667, 7.698], [1.747, 6.303, 11.596], [1.089, 9.604, 2.431], [5.014, 10.751, 9.092], [10.105, 4.367, 9.246], [7.02, 5.794, 3.797], [10.939, 11.05, 4.558], [0.41, 5.185, 2.495], [4.788, 7.275, 5.05], [11.457, 8.672, 0.012], [8.269, 0.432, 4.019], [8.661, 7.604, 7.136], [4.699, 0.263, 0.104], [9.421, 7.236, 9.831], [1.979, 6.137, 8.522], [1.176, 1.528, 5.755], [0.021, 6.7, 6.374], [5.557, 0.402, 2.954], [2.317, 0.676, 8.323], [1.215, 3.404, 8.026]]}}, "run_times": ["melt and quench on the learned potential PET-MAD-S 1.6 (with VASP's single points, to correct its pressure), 6 runs (99 to 101 atoms): 4,424 to 7,180 s each on 4 vCPUs (AMD EPYC, Intel Xeon).", "r²SCAN+rVV10 relaxation in VASP, 6 runs (99 to 101 atoms): 384 to 1,284 s each on 16 vCPUs (AMD EPYC, Intel Xeon).", "r²SCAN response to a field in VASP, 4 runs (99 to 101 atoms): 1,117 to 2,706 s each on 16 vCPUs (AMD EPYC, Intel Xeon).", "r²SCAN response to a field in VASP (again, by damped steps, as the Born charges had missed their sum rule) (99 atoms): 3,564 s on 16 vCPUs (AMD EPYC).", "r²SCAN+rVV10 force constants in VASP, 4 runs (99 to 101 atoms): 369 to 794 s each on 16 vCPUs (AMD EPYC, Intel Xeon).", "r²SCAN+rVV10 elastic constants in VASP, 6 runs (99 to 101 atoms): 745 to 1,370 s each on 16 vCPUs (AMD EPYC, Intel Xeon).", "HSE06 levels in VASP, 4 runs (99 to 101 atoms): 163 to 357 s each on 16 vCPUs (AMD EPYC, Intel Xeon).", "r²SCAN optical spectrum in VASP, 4 runs (99 to 101 atoms): 549 to 957 s each on 16 vCPUs (AMD EPYC, Intel Xeon)."]}